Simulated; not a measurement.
{"formula": "BiSc3S6", "space_group": "P2_1/m", "property": "core-level shift in X-ray photoemission", "of": {"line": "S 2p", "reference": "2H-TaS₂, in space group 194"}, "method": {"name": "r²SCAN without spin–orbit coupling, with a core electron taken out of one atom in a supercell of 60 atoms, and the valence electrons relaxed (ΔSCF). Our own script subtracts the reference crystal's result", "program": "VASP 6.6.1, with our DFT code and pydefect 0.10.1 for a charged supercell's images", "known_error": "In our tests on 31 lines of mostly covalent crystals with a gap and no oxygen or halogen, it missed the measured shifts by 0.3 eV on average, usually too high, and by about 0.9 in diamond, AlN and ZnS, while in ionic oxides most shifts were about 1 eV too high."}, "notes": ["The hole leaves the supercell charged. The screening part includes a correction of +0.21 eV for its periodic images, with the electrons' permittivity of 8.6 to 9.6 that our DFT code gives in r²SCAN.", "Counted from the valence band's top, as the known error's measurements of such crystals are too, a shift tells as much of that top as of the atom's charge. Counted from the Fermi level, as most spectra are, the line would lie higher by up to that top's real distance from the conduction band. The top is r²SCAN's, whose error differs between kinds of state, so a small shift between two crystals with unlike tops may be the functional's.", "The sites of S are numbered as the structure lists them, and a value without a site is the mean over its atoms.", "A positive shift is a higher binding energy than the reference's. The initial-state part is from the level's depth in the ground state, and the screening part is positive where the hole is screened less well than in the reference. Satellites, vibrations and surfaces are left out.", "The level's depth is from the crystal's own cell, and the screening part from two runs of the supercell with the same settings, with the hole and without. There the hole's atom is a species of its own, and the others may have softer PAW files.", "The reference was calculated at its measured structure.", "The remaining notes are on the crystal's structure and ground state.", "Without spin–orbit coupling, the gap in r²SCAN of a compound of Pb, Bi or Po can be far wider than the real one, as it is in PbTe and Bi₂Te₃.", "With spin–orbit coupling a gap in r²SCAN is usually too narrow, so it needn't be nearer the real one than the gap without."], "structure": {"cell": {"a": 10.748, "b": 3.813, "c": 10.882, "beta": 109.63}, "sites": [["Bi", "2e", 0.0355, 0.25, 0.1917], ["Sc", "2e", 0.1607, 0.25, 0.5858], ["Sc", "2e", 0.4416, 0.25, 0.337], ["Sc", "2e", 0.6693, 0.25, 0.9953], ["S", "2e", 0.1223, 0.25, 0.97], ["S", "2e", 0.3911, 0.25, 0.5576], ["S", "2e", 0.4801, 0.25, 0.1144], ["S", "2e", 0.7215, 0.25, 0.7715], ["S", "2e", 0.7976, 0.25, 0.247], ["S", "2e", 0.9197, 0.25, 0.5837]], "relaxed_in": "r²SCAN", "starting_structure": "a calculated one from the Alexandria database"}, "values": {"binding_energy_from_the_valence_band_top_eV": 160.24, "binding_energy_shift_eV": -0.57, "initial_state_part_eV": -0.94, "screening_part_eV": 0.37, "binding_energy_from_the_valence_band_top_by_site_eV": {"S1": 160.54, "S2": 160.25, "S3": 160.17, "S4": 160.01, "S5": 160.19, "S6": 160.26}, "binding_energy_shift_by_site_eV": {"S1": -0.27, "S2": -0.56, "S3": -0.64, "S4": -0.8, "S5": -0.62, "S6": -0.55}, "initial_state_part_by_site_eV": {"S1": -0.37, "S2": -1.13, "S3": -1.13, "S4": -1.11, "S5": -1.0, "S6": -0.91}, "screening_part_by_site_eV": {"S1": 0.1, "S2": 0.57, "S3": 0.49, "S4": 0.31, "S5": 0.38, "S6": 0.36}, "counted_from": "the valence band's top", "reference_counted_from": "the Fermi level"}, "ground_state": {"method": "r²SCAN", "program": "our DFT code", "energy_above_hull_meV_per_atom": 47, "magnetic_order": "none"}, "run_times": {"this_property": ["Our DFT code, r²SCAN DFPT permittivity and Born charges with their ground state (20 atoms, 48 k-points, further k-points of its own for the field's response): 58 s on 16 vCPUs (Intel Xeon).", "pydefect, image-charge correction: 2 s on 4 vCPUs (Intel Xeon).", "Its runs, timed or not, include those on its reference."]}}